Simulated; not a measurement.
{"formula": "BaMnSn2F8", "space_group": "P-1", "property": "band gap", "method": {"name": "HSE06, without phonons or spin–orbit coupling, but for the values that name the coupling", "program": "dft"}, "notes": ["Whether the gap is direct is judged in the zone of the magnetic cell, which is twice as large as the crystal's primitive cell and folds its bands.", "Excitations within a partly filled d shell can absorb light far below this gap.", "That is with the moments along c, and is only an estimate, since a magnet's band edges may be other states in the two methods.", "The remaining notes are on the crystal's structure and ground state.", "r²SCAN+U+rVV10 can choose the wrong magnetic order, or give one to a crystal that really has none."], "caution": "The crystal's structure or ground state is in some doubt; see the notes after the results.", "structure": {"cell": {"a": 4.481, "b": 5.955, "c": 7.242, "alpha": 91.13, "beta": 105.02, "gamma": 87.89}, "sites": [["Ba", "1a", 0, 0, 0], ["Mn", "1b", 0, 0, 0.5], ["Sn", "2i", 0.388, 0.4416, 0.7176], ["F", "2i", 0.0446, 0.7141, 0.2899], ["F", "2i", -0.0284, 0.7516, 0.6881], ["F", "2i", 0.4418, 0.0695, 0.6757], ["F", "2i", 0.5085, 0.7145, 0.0038]], "relaxed_in": "r²SCAN+U+rVV10 (U = 1.7 eV on Mn)", "starting_structure": "a calculated one from the Alexandria database"}, "values": {"band_gap_eV": 4.52, "gap_type": "indirect", "least_direct_gap_eV": 4.61, "band_gap_with_spin_orbit_eV": 4.5, "sizes_of_the_largest_moments_within_atomic_spheres_μB": {"Mn": 4.21}}, "ground_state": {"method": "r²SCAN+U+rVV10", "program": "dft", "energy_above_hull_meV_per_atom": 76, "band_gap_eV": 3.51, "band_gap_with_spin_orbit_eV": 3.49, "magnetic_order": "antiferromagnetic"}, "notes_on_the_results": {"notes": ["The gap with spin–orbit coupling is HSE06's, less the 0.02 eV that the coupling takes from the gap in r²SCAN+U+rVV10 on this structure.", "The remaining notes are on the crystal's structure and ground state.", "The crystal's relaxation moved far from the starting structure."], "on_the_method": {"known_error": "We have no test on such salts of divalent manganese, and in our tests on ten ionic halides without moments, to which it gave 4 to 6 eV, HSE06 was 1.1 to 2.6 eV narrower than the measured band gap."}}, "run_times": {"this_property": ["HSE06 single point with band energies (24 atoms, 18 k-points, bands at 7 k-points, spin-polarised): 66 s on 16 vCPUs (AMD EPYC)."]}}